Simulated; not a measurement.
{"formula": "SrAg2GeO4", "space_group": "I222", "property": "effective masses", "method": {"name": "r²SCAN without spin–orbit coupling or phonons, as the bare bands' conductivity masses, averaged over each edge's carriers at 300 K", "program": "The DFT code and BoltzTraP2 26.3.1"}, "notes": ["A carrier's mass is the harmonic mean over directions.", "The distance to the next band is the least at one k-point, among the states within 0.1 eV of the edge.", "Coordinates of k are in the reciprocal axes of the conventional cell.", "The remaining notes are on the crystal's structure and ground state.", "r²SCAN puts Cu's and Ag's filled d levels too high, so such a compound's gap is typically 0.8 to 1.5 eV too narrow, and can close."], "caution": "Some of these results are doubtful; see the notes after them.", "structure": {"cell": {"a": 5.976, "b": 6.028, "c": 6.516}, "sites": [["Ag", "4i", 0, 0, 0.2768], ["Sr", "2b", 0.5, 0, 0], ["Ge", "2d", 0, 0.5, 0], ["O", "8k", 0.1687, 0.3333, 0.1612]], "relaxed_in": "r²SCAN", "starting_structure": "a calculated one from the Alexandria database"}, "values": {"electron_mass_mₑ": 0.33, "electron_masses_by_direction_mₑ": {"along a": 0.27, "along b": 0.36, "along c": 0.41}, "electron_density_of_states_mass_mₑ": 0.33, "effective_density_of_conduction_states_at_300_K_per_cm3": 4.8e+18, "conduction_bottom_at": "Γ", "distance_to_the_next_conduction_band_eV": 3.1, "hole_mass_mₑ": 1.0, "hole_masses_by_direction_mₑ": {"along a": 0.67, "along b": 0.88, "along c": 2.8}, "hole_density_of_states_mass_mₑ": 1.1, "effective_density_of_valence_states_at_300_K_per_cm3": 3.1e+19, "valence_top_at": "zone-boundary point k = (0, 0, 1)", "distance_to_the_next_valence_band_eV": 1.68}, "ground_state": {"method": "r²SCAN", "program": "dft", "energy_above_hull_meV_per_atom": 81, "magnetic_order": "none"}, "notes_on_the_results": {"notes": ["The gap of these bands, 0.15 eV, is well under HSE06's with spin–orbit coupling, 1.10, so a light band's mass is probably too light."], "on_the_method": {"known_error": "These bands' gap is far from HSE06's, which our tests don't cover, and a light band's mass can then be off by a factor of two or more."}}, "run_times": {"this_property": ["r²SCAN single point with band energies, 4 runs (8 atoms, 192 k-points): from 17 s (bands at 79 k-points) to 30 s (bands at 216 k-points) on 4 vCPUs (AMD EPYC), summing to 94 s.", "r²SCAN single point with band energies, 2 runs (8 atoms, 192 k-points, bands at 320 k-points): 9 to 13 s each on 16 vCPUs (AMD EPYC).", "BoltzTraP2, band interpolation and Boltzmann transport (8 atoms, 2 bands, 507 irreducible k-points): 34 s on 4 vCPUs (AMD EPYC).", "Together these used 14 vCPU-minutes."]}}